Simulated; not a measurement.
{"formula": "CuHg2AlSe4", "space_group": "I-4", "property": "Seebeck coefficient against doping and temperature", "of": {"carriers": "holes"}, "method": {"name": "Boltzmann equation at a constant relaxation time, on HSE06's bands with spin–orbit coupling, as our own script fitted them to its levels and r²SCAN's", "program": "The DFT code and BoltzTraP2 26.3.1", "known_error": "In our tests on five undoped semimetals at 300 K, it had the wrong sign in two, and missed the measured coefficients by 8 to 79 μV/K, while it gave another, Fe₂VAl, a false gap of about 1 eV. In later tests with the DFT code on ScAs and WSi₂, whose bands overlap by over 1 eV, it had the right signs, and missed their small coefficients by up to 7 μV/K. In our tests on 16 doped crystals with gaps under 1 eV in r²SCAN, it missed 66 measured coefficients by 20 μV/K in the median, and nine in ten by under 70."}, "notes": ["BoltzTraP2 interpolated the bands from 226 k-points that symmetry leaves distinct, and misses further points near the edges by about 1 meV.", "Each mass is that of one parabolic band with as many holes and the same conductivity or Seebeck coefficient. Those are of the holes alone, and count the undoped crystal's own among them.", "The values without an axis are for grains of all orientations side by side.", "While one sign of carrier conducts, the coefficient depends on how the relaxation time changes with energy, and not on its length. The second set of values has scattering in proportion to the density of states, which in doped crystals missed measurements by more, nearly always falling short, and sometimes had the wrong sign.", "Doping only moves the Fermi level in the static crystal's bands, which is crude at 10²¹ per cm³. Phonon drag and polarons are left out, and whether the crystal can be so doped or so heated isn't calculated.", "The remaining notes are on the crystal's structure and ground state.", "r²SCAN+rVV10 puts Cu's and Ag's filled d levels too high, so such a compound's gap is typically 0.6 to 1.1 eV too narrow, and can close."], "caution": "Some of these results are doubtful; see the notes after them.", "structure": {"cell": {"a": 5.887, "c": 11.466}, "sites": [["Cu", "2a", 0, 0, 0], ["Hg", "2b", 0, 0, 0.5], ["Hg", "2c", 0, 0.5, 0.25], ["Al", "2d", 0, 0.5, 0.75], ["Se", "8g", 0.21, 0.2506, 0.8758]], "relaxed_in": "r²SCAN+rVV10", "starting_structure": "a calculated one from the Alexandria database"}, "values": {"net_doping_per_cm3": [1e+18, 1e+19, 1e+20, 1e+21], "seebeck_coefficient_microvolt_per_K": {"300 K": [511, 316, 148, 59], "600 K": [631, 434, 248, 111], "900 K": [509, 505, 314, 150]}, "seebeck_coefficient_with_scattering_by_density_of_states_microvolt_per_K": {"300 K": [434, 243, 91, 23], "600 K": [528, 348, 165, 46], "900 K": [-475, 307, 221, 72]}, "seebeck_coefficient_by_axis_microvolt_per_K": {"a": {"300 K": [512, 318, 149, 60], "600 K": [632, 435, 248, 112], "900 K": [506, 506, 316, 152]}, "c": {"300 K": [508, 314, 146, 59], "600 K": [629, 432, 246, 108], "900 K": [516, 501, 311, 145]}}, "conductivity_over_relaxation_time_1e18_per_ohm_m_s": {"300 K": [0.037, 0.37, 3.5, 31], "600 K": [0.034, 0.34, 3.3, 30], "900 K": [0.037, 0.31, 3.1, 28]}, "conductivity_over_relaxation_time_by_axis_1e18_per_ohm_m_s": {"a": {"300 K": [0.037, 0.37, 3.5, 31], "600 K": [0.034, 0.34, 3.3, 30], "900 K": [0.038, 0.32, 3.1, 29]}, "c": {"300 K": [0.038, 0.37, 3.4, 30], "600 K": [0.033, 0.33, 3.2, 29], "900 K": [0.036, 0.3, 3.0, 27]}}, "undoped_seebeck_coefficient_microvolt_per_K": {"600 K": -521, "900 K": -336}, "undoped_seebeck_coefficient_with_scattering_by_density_of_states_microvolt_per_K": {"600 K": -666, "900 K": -430}, "undoped_seebeck_coefficient_by_axis_microvolt_per_K": {"a": {"600 K": -527, "900 K": -341}, "c": {"600 K": -507, "900 K": -327}}, "undoped_conductivity_over_relaxation_time_1e18_per_ohm_m_s": {"600 K": 0.0015, "900 K": 0.04}, "undoped_conductivity_over_relaxation_time_by_axis_1e18_per_ohm_m_s": {"a": {"600 K": 0.0015, "900 K": 0.041}, "c": {"600 K": 0.0014, "900 K": 0.037}}, "undoped_carriers_of_each_sign_per_cm3": {"600 K": 5100000000000000.0, "900 K": 1.5e+17}, "fermi_level_below_the_valence_band_top_eV": {"300 K": [-0.08, -0.02, 0.06, 0.24], "600 K": [-0.23, -0.11, 0.02, 0.22], "900 K": [-0.41, -0.24, -0.05, 0.19]}, "conductivity_mass_in_electron_masses": {"300 K": [0.76, 0.76, 0.81, 0.91], "600 K": [0.83, 0.84, 0.86, 0.94], "900 K": [0.9, 0.9, 0.92, 1.0]}, "seebeck_mass_in_electron_masses": {"300 K": [1.1, 1.2, 1.3, 2.0], "600 K": [1.5, 1.5, 1.5, 2.0], "900 K": [1.7, 1.7, 1.8, 2.0]}, "highest_power_factor_over_relaxation_time_1e10_W_per_m_K2_s": {"300 K": 11, "600 K": 37, "900 K": 63}, "doping_at_that_power_factor_per_cm3": {"300 K": 1e+21, "600 K": 1e+21, "900 K": 1e+21}, "seebeck_coefficient_at_that_power_factor_microvolt_per_K": {"300 K": 59, "600 K": 111, "900 K": 150}, "with_a_coefficient_of_at_least_100_microvolt_per_K": {"highest_power_factor_over_relaxation_time_1e10_W_per_m_K2_s": {"300 K": 8.6}, "doping_at_that_power_factor_per_cm3": {"300 K": 3e+20}, "seebeck_coefficient_at_that_power_factor_microvolt_per_K": {"300 K": 101}}, "gap_of_these_bands_eV": 0.82}, "ground_state": {"method": "r²SCAN+rVV10", "program": "dft", "energy_above_hull_meV_per_atom": 7, "magnetic_order": "none"}, "notes_on_the_results": {"notes": ["The bands are r²SCAN's, corrected by a fit to HSE06's own levels at 49 k-points. Near the edges the fit misses a point that is left out of it by about 10 meV, on average.", "The bands have a gap of 0.82 eV, against a gap of 0.14 eV in r²SCAN with spin–orbit coupling. HSE06 was made self-consistent on a thin k-mesh, which can widen a narrow gap by about 0.05 eV.", "Within 0.3 eV of their top, the valence bands have maxima at Γ (one valley, shared by 2 bands) and at Γ (one valley, 0.23 eV lower).", "The undoped crystal's own electrons and holes change the coefficient by 10 μV/K or more up to 10¹⁸ per cm³ at 900 K, and the second set's often at heavier doping and lower temperature too. Those values hang on the gap, and on giving electrons and holes the same relaxation time.", "The undoped values hang on the gap, and the coefficient above all on the assumption that electrons and holes have the same relaxation time. At 600 K they hold only for a perfect crystal, since a real one's defects can outnumber so few carriers. At 300 K the gap is too wide for the sums to give them.", "The highest power factor is sought among the dopings of 10¹⁷ to 10²¹ per cm³ that give the coefficient the carriers' own sign, and leave the Fermi level within 0.5 eV of the gap. At 300, 600 and 900 K it is still rising at one of those limits. At 300 K its coefficient is under 100 μV/K in size, so the carriers' own conduction of heat would leave a poor thermoelectric."]}, "run_times": {"this_property": ["r²SCAN single point, 2 runs (8 atoms): 8 s (4×4×4 k-mesh) and 17 s (200 k-points) on 4 vCPUs (AMD EPYC).", "r²SCAN single point with band energies, 3 runs (8 atoms, 128 k-points): from 13 s (bands at 3 k-points) to 29 s (bands at 97 k-points) on 4 vCPUs (AMD EPYC), summing to 55 s.", "r²SCAN+SOC single point with band energies, 7 runs (8 atoms, 5×5×5 k-mesh): from 14 s (bands at 5 k-points) to 40 s (bands at 111 k-points) on 16 vCPUs (AMD EPYC), summing to 2.8 min.", "Gaussian-process model of a hybrid's correction to the bands, 4 runs: 1 to 2 s each on 4 vCPUs (AMD EPYC), summing to 6 s.", "HSE06+SOC single point with band energies, 3 runs (8 atoms, 16 k-points, light settings): from 2.6 min (bands at 13 k-points) to 3.7 min (bands at 18 k-points) on 16 vCPUs (AMD EPYC), summing to 9.1 min.", "BoltzTraP2, band interpolation and Boltzmann transport (8 atoms, 8 bands, 226 irreducible k-points): 13 s on 4 vCPUs (AMD EPYC).", "BoltzTraP2, band interpolation and search for valleys (8 atoms, 8 bands, 226 irreducible k-points): 12 s on 4 vCPUs (AMD EPYC).", "Together these used 3.3 vCPU-hours."]}}